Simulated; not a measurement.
{"formula": "MgTi4GaC2", "space_group": "P-6m2", "property": "electric field gradients and quadrupole couplings", "method": {"name": "r²SCAN", "program": "dft", "known_error": "In our tests on 74 crystals, 83 quadrupole couplings of various elements lay typically 10% from the measured ones, and within 25% four times in five, though small ones can be far off."}, "notes": ["The gradients are for atoms at rest. Vzz is the tensor's principal value of largest size. A coupling is the size of eQVzz/h, for the isotope's tabulated quadrupole moment Q (Stone, IAEA, INDC(NDS)-0833, 2021). A site's number counts its element's sites in the structure's order."], "caution": "Some of these results are doubtful; see the notes after them.", "values": {"sites": {"Mg": {"Vzz_1e21_V_per_m2": -2.22, "asymmetry": 0.0, "isotope": "25Mg", "quadrupole_coupling_size_MHz": 10.7, "highest_NQR_line_MHz": 3.2}, "Ti1": {"Vzz_1e21_V_per_m2": 2.04, "asymmetry": 0.0, "isotope": "49Ti", "quadrupole_coupling_size_MHz": 12.2, "highest_NQR_line_MHz": 2.61}, "Ti2": {"Vzz_1e21_V_per_m2": 3.52, "asymmetry": 0.0, "isotope": "49Ti", "quadrupole_coupling_size_MHz": 21.0, "highest_NQR_line_MHz": 4.51}, "Ga": {"Vzz_1e21_V_per_m2": -16.0, "asymmetry": 0.0, "Vzz_axis": "along c", "isotope": "69Ga", "quadrupole_coupling_size_MHz": 66.2, "highest_NQR_line_MHz": 33.1}, "C": {"Vzz_1e21_V_per_m2": 0.25, "asymmetry": 0.0}}}, "structure": {"cell": {"a": 3.078, "c": 14.167}, "sites": [["Mg", "1a", 0, 0, 0], ["Ti", "2g", 0, 0, 0.3447], ["Ti", "2h", "1/3", "2/3", 0.1846], ["Ga", "1d", "1/3", "2/3", 0.5], ["C", "2i", "2/3", "1/3", 0.264]], "relaxed_in": "r²SCAN", "starting_structure": "a calculated one from the Open Quantum Materials Database"}, "ground_state": {"method": "r²SCAN", "program": "dft", "energy_above_hull_meV_per_atom": 45, "magnetic_order": "none"}, "notes_on_the_results": {"notes": ["By Löwdin's projections, Ga's p orbital along the axis of Vzz holds 1.09 electrons, and the two across it 0.65 each on average. These counts move charge from anions to cations, so they compare only between sites with like neighbours, and to about 0.03 electron. In our tests such counts followed large changes of a gradient, but not always those of about 10%.", "At Mg, Ti1, Ti2 and C, a coarser mesh of k-points may change the gradient by up to a quarter, or by 0.04 × 10²¹ V/m² where it is small."]}, "run_times": {"this_property": ["r²SCAN single point with electric field gradients (8 atoms, 4,056 k-points): 16 s on 16 vCPUs (AMD EPYC).", "r²SCAN single point with electric field gradients (8 atoms, 2,205 k-points): 40 s on 4 vCPUs (Intel Xeon).", "r²SCAN single point (8 atoms, 1,024 k-points): 26 s on 4 vCPUs (Intel Xeon).", "Together these used 8.7 vCPU-minutes."]}}